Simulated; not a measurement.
{"formula": "Ca2Cu4Ga3Sn", "space_group": "P-4m2", "property": "orbital make-up of the electronic states", "method": {"name": "r²SCAN, with Löwdin's projections of the states", "program": "our DFT code", "known_error": "In our tests on 61 crystals, our DFT code and VASP agreed within 0.05 eV on a centre and 1 point on a share nine times in ten, but another choice of orbitals often changes a share by 10 to 60% of itself, and typically moves a centre by 0.1 eV, or by 0.3 for an early metal's d and 0.7 for a metal's p."}, "notes": ["Our DFT code projects the states on free atoms' orbitals, made orthogonal by Löwdin's method, and our own script averages over energy, so counts and shares are approximate.", "A shell's centre is the mean energy of the middle 80% of its filled states, over all its element's atoms, and its marks are the means around their 10% and 90% points. Its count includes its share of the bonds, so a formally empty shell has one too.", "Energies are from the Fermi level, and states are counted down to −12 eV, or −17 for Ga 4s, Ga 4p, Sn 5s and Sn 5p. A shell may have gaps between its marks, so its centre is a mean and needn't be a level. Weight in a distant band can pull a mark far out, and the centre too.", "Densities of states are of both spins, and are converged to about 5%, except beside narrow peaks and in dips. Those at the Fermi level are averaged over about 0.1 eV, so beside a steep edge they take in its tail.", "The rest of the states lies in shells that aren't named, such as most elements' outer s, or in no orbital, as between the atoms. Most metals' empty p shells aren't projected on, so their neighbours' counts and shares take in part of that weight.", "The empty d shell of Ca is projected on for the shares, and not for the counts.", "The d shell of Ca is wide enough to take in part of the neighbours' states, so its weight at the Fermi level can be too high.", "These states are calculated without spin–orbit coupling, which would split Sn 5p."], "values": {"filled_shells": {"Cu 3d": {"electrons_per_atom": 9.7, "centre_eV": -3.36, "lower_mark_eV": -4.1, "upper_mark_eV": -2.6}, "Ga 4s": {"electrons_per_atom": 1.4, "centre_eV": -6.39, "lower_mark_eV": -8.8, "upper_mark_eV": -1.7}, "Ga 4p": {"electrons_per_atom": 2.8, "centre_eV": -2.61, "lower_mark_eV": -6.1, "upper_mark_eV": -0.4}, "Sn 5s": {"electrons_per_atom": 1.4, "centre_eV": -7.66, "lower_mark_eV": -10.2, "upper_mark_eV": -2.3}, "Sn 5p": {"electrons_per_atom": 3.2, "centre_eV": -3.24, "lower_mark_eV": -7.1, "upper_mark_eV": -0.7}}, "states_at_the_fermi_level_per_eV_per_atom": 0.37, "mean_states_per_eV_per_atom_in_ranges_from_the_fermi_level": {"−1.5 to 0 eV": 0.41, "−0.3 to 0 eV": 0.39, "0 to 0.3 eV": 0.39, "0 to 1.5 eV": 0.35}, "shares_at_the_fermi_level_percent": {"Ga 4p": 43, "Ca 3d": 21, "Cu 3d": 11, "Sn 5p": 8, "Ga 4s": 4, "Sn 5s": 1, "the rest": 10}, "states_at_the_fermi_level_per_eV_per_atom_of_its_element": {"Ca 3d": 0.4, "Cu 3d": 0.1, "Ga 4s": 0.049, "Ga 4p": 0.53, "Sn 5s": 0.051, "Sn 5p": 0.31}}, "structure": {"cell": {"a": 4.23, "c": 10.217}, "sites": [["Ca", "2g", 0, 0.5, 0.2382], ["Cu", "1a", 0, 0, 0], ["Cu", "1b", 0.5, 0.5, 0], ["Cu", "2g", 0, 0.5, 0.647], ["Ga", "1c", 0.5, 0.5, 0.5], ["Ga", "2g", 0, 0.5, 0.8833], ["Sn", "1d", 0, 0, 0.5]], "relaxed_in": "r²SCAN", "starting_structure": "a calculated one from the Alexandria database"}, "ground_state": {"method": "r²SCAN", "program": "our DFT code", "energy_above_hull_meV_per_atom": 53, "magnetic_order": "none"}, "notes_on_the_results": {"notes": ["Within 1.5 eV of the Fermi level the density of states, per eV and atom and averaged over about 0.1 eV, is highest (0.47) at the lower end of that range. Within 1.5 eV of the Fermi level it is lowest (0.27) at +1.45 eV."]}, "run_times": {"this_property": ["Our DFT code, r²SCAN single point with density of states, 2 runs (10 atoms, 324 k-points, 1,792-point k-mesh for the density of states): 35 to 36 s each on 16 vCPUs (AMD EPYC).", "Of these, the runs added for the analysis of the shells (methods run: r²SCAN) used 9.6 vCPU-minutes.", "Of these, the runs added for the analysis of the Fermi level (methods run: r²SCAN) used 9.3 vCPU-minutes.", "A calculation may also rest on runs that weren't added for it."]}}